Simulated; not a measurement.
{"formula": "La2Mn2Co15", "space_group": "R-3m", "property": "electric field gradients and quadrupole couplings", "method": {"name": "r²SCAN", "program": "dft", "known_error": "In our tests on 74 crystals, none a known magnet or with a U, 83 quadrupole couplings lay typically 10% from the measured ones, but small ones can be far off, and in four salts with nearly degenerate d orbitals Fe's Mössbauer splittings were mostly 1.6 to 3 times too large."}, "notes": ["The gradients are for atoms at rest. Vzz is the tensor's principal value of largest size. A coupling is the size of eQVzz/h, for the isotope's tabulated quadrupole moment Q (Stone, IAEA, INDC(NDS)-0833, 2021). A site's number counts its element's sites in the structure's order.", "The gradients are those of the magnetic state, whose order, uneven filling of the orbitals or slight distortion can give a site a gradient or an asymmetry that the structure's symmetry forbids. Where it makes a site's atoms differ, the largest is given. An NQR line leaves out the hyperfine field of that order, which would split it.", "The remaining notes are on the crystal's structure and ground state.", "r²SCAN puts the magnetic metals Cr, Fe and Co too low in energy beside many of their compounds, so one that has been made can seem unstable, most of all where that element is among its competing phases.", "r²SCAN can give a metal moments that are too large, or that the real one lacks, and can choose the wrong order."], "caution": "Some of these results are doubtful; see the notes after them.", "values": {"sites": {"La": {"Vzz_1e21_V_per_m2": 8.69, "asymmetry": 0.0, "isotope": "139La", "quadrupole_coupling_size_MHz": 43.3, "highest_NQR_line_MHz": 9.27}, "Mn": {"Vzz_1e21_V_per_m2": 4.82, "asymmetry": 0.0, "isotope": "55Mn", "quadrupole_coupling_size_MHz": 38.5, "highest_NQR_line_MHz": 11.5}, "Co1": {"Vzz_1e21_V_per_m2": 5.01, "asymmetry": 0.58, "Vzz_axis": "at 63° to its shortest bond (to Co)", "isotope": "59Co", "quadrupole_coupling_size_MHz": 50.8, "highest_NQR_line_MHz": 10.5}, "Co2": {"Vzz_1e21_V_per_m2": -3.07, "asymmetry": 0.5, "Vzz_axis": "along c", "isotope": "59Co", "quadrupole_coupling_size_MHz": 31.2, "highest_NQR_line_MHz": 6.52}, "Co3": {"Vzz_1e21_V_per_m2": 5.56, "asymmetry": 0.11, "Vzz_axis": "at 73° to its shortest bond (to Co)", "isotope": "59Co", "quadrupole_coupling_size_MHz": 56.5, "highest_NQR_line_MHz": 12.1}}}, "structure": {"cell": {"a": 8.479, "c": 12.3}, "sites": [["La", "6c", 0, 0, 0.3506], ["Mn", "6c", 0, 0, 0.1041], ["Co", "9d", 0.5, 0, 0.5], ["Co", "18f", 0.2796, 0, 0], ["Co", "18h", 0.1656, 0.8344, 0.1806]], "relaxed_in": "r²SCAN", "starting_structure": "a calculated one from the Alexandria database"}, "ground_state": {"method": "r²SCAN", "program": "dft", "energy_above_hull_meV_per_atom": 40, "magnetic_order": "ferromagnetic"}, "notes_on_the_results": {"notes": ["By Löwdin's projections, Co1's d orbitals hold 7.78 electrons, and dxy + dx²−y² − (dxz + dyz)/2 − dz² is +0.03, with z along the axis of Vzz; Co2's d orbitals hold 7.76 electrons, and dxy + dx²−y² − (dxz + dyz)/2 − dz² is +0.03, with z along the axis of Vzz; Co3's d orbitals hold 7.76 electrons, and dxy + dx²−y² − (dxz + dyz)/2 − dz² is +0.09, with z along the axis of Vzz. These counts move charge from anions to cations, so they compare only between sites with like neighbours, and to about 0.03 electron. A positive imbalance makes Vzz more positive, but uneven p orbitals, which aren't counted, often outweigh it.", "At La and Mn, a coarser mesh of k-points may change the gradient by up to a quarter, or by 0.04 × 10²¹ V/m² where it is small."]}, "run_times": {"this_property": ["r²SCAN single point with electric field gradients, 2 runs (19 atoms, spin-polarised): 69 s (400 k-points) and 2.6 min (864 k-points) on 16 vCPUs (Intel Xeon).", "r²SCAN single point (19 atoms, 400 k-points, spin-polarised): 83 s on 16 vCPUs (Intel Xeon).", "Together these used 83 vCPU-minutes."]}}